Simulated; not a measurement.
{"material": "amorphous Ca₇₀Mg₃₀", "nominal_atomic_percent": {"Ca": 70.0, "Mg": 30.0}, "how_its_cells_were_made": "The learned potential PET-MAD-S 1.6 cooled 6 melts of about 100 atoms (starting temperature 1300 to 1400 K) at 14 to 16 K/ps, with its pressure corrected to DFT's, to 45% of their starting temperature, and then to 300 K in a few ps. VASP, in r²SCAN at one k-point, without spin, then relaxed each glass's atoms and volume at 0 K. So fast a quench leaves more disorder than a real glass has, and the composition may really crystallise or unmix.", "cell": "Number 5 of 6. One cell's values scatter about the glass's.", "atoms_in_the_cell": {"Ca": 70, "Mg": 30}, "structure": {"method": "A learned potential's quench, relaxed in r²SCAN by VASP.", "cubic_cell_side_angstrom": 15.401, "positions_angstrom": {"Ca": [[14.44, 6.88, 9.89], [11.38, 0.69, 10.27], [15.11, 2.48, 2.78], [14.27, 3.18, 10.43], [3.19, 14.05, 14.89], [6.64, 6.31, 3.49], [5.57, 14.44, 11.78], [1.02, 14.36, 5.61], [14.19, 9.12, 3.5], [6.53, 9.85, 4.41], [11.67, 12.09, 5.35], [12.99, 10.32, 8.65], [10.74, 6.99, 9.85], [8.62, 12.25, 2.22], [15.14, 15.11, 0.4], [4.32, 12.95, 5.11], [11.54, 3.97, 7.66], [12.46, 12.62, 1.75], [5.18, 2.25, 9.63], [9.94, 5.25, 4.56], [0.05, 6.12, 1.39], [9.16, 3.89, 13.94], [9.93, 10.41, 10.8], [5.04, 3.07, 2.76], [5.27, 7.2, 12.97], [5.46, 4.08, 6.47], [10.41, 11.17, 14.39], [9.07, 9.99, 7.22], [12.6, 8.46, 0.18], [0.49, 8.28, 6.91], [11.2, 0.18, 6.57], [7.89, 15.37, 8.73], [12.0, 7.77, 6.31], [0.85, 12.41, 2.54], [12.55, 5.6, 13.16], [6.45, 15.11, 2.79], [0.53, 7.66, 13.4], [14.39, 5.19, 5.27], [8.26, 2.01, 5.5], [2.57, 9.72, 4.26], [2.0, 13.18, 11.25], [7.98, 13.29, 5.86], [2.3, 4.86, 11.49], [14.13, 13.77, 8.56], [14.73, 11.59, 14.07], [5.94, 1.58, 14.81], [2.77, 8.36, 10.16], [9.37, 15.39, 15.28], [1.95, 0.75, 8.89], [9.27, 7.57, 13.2], [3.3, 4.69, 15.11], [3.95, 7.92, 1.18], [2.72, 1.51, 12.66], [2.62, 5.83, 4.11], [15.13, 3.21, 14.31], [2.47, 2.22, 5.2], [6.75, 10.91, 13.01], [7.47, 8.84, 0.66], [4.48, 7.76, 6.88], [8.94, 2.9, 2.01], [3.09, 10.41, 13.54], [9.24, 13.82, 12.02], [14.63, 15.3, 12.11], [1.9, 4.76, 7.92], [4.72, 11.59, 1.6], [2.1, 11.47, 7.98], [8.07, 6.37, 7.41], [10.2, 8.98, 3.23], [14.44, 1.83, 6.73], [6.76, 8.66, 9.96]], "Mg": [[12.39, 6.24, 2.79], [7.88, 5.3, 10.95], [6.65, 5.33, 0.17], [8.47, 3.22, 8.76], [5.54, 10.89, 7.5], [12.21, 0.95, 1.29], [10.67, 3.83, 11.0], [14.93, 11.42, 5.77], [12.76, 9.12, 12.14], [6.68, 13.53, 14.98], [13.5, 15.02, 3.94], [5.63, 3.92, 12.53], [11.99, 1.93, 13.53], [12.15, 3.94, 0.83], [2.95, 15.12, 2.84], [11.88, 2.52, 4.09], [0.07, 10.35, 10.91], [8.07, 1.75, 11.67], [9.77, 6.2, 1.06], [1.04, 9.49, 0.93], [4.58, 11.24, 10.42], [2.44, 1.78, 0.78], [10.5, 12.97, 8.69], [5.1, 5.67, 9.63], [4.67, 13.84, 8.53], [12.59, 12.42, 11.45], [7.39, 12.18, 9.52], [10.22, 15.12, 3.38], [5.22, 0.6, 6.28], [12.22, 14.17, 14.06]]}}, "density": {"method": "The volume that VASP's r²SCAN gave after the learned potential's quench.", "known_error": "Against 31 measured amorphous metals it was 3% high on average, and its root-mean-square error in a change was 9%.", "g_per_cm3": 1.61}, "resistivity": {"method": "Calculated by the Kubo–Greenwood formula, in r²SCAN without spin, by our plane-wave PAW DFT code, at 500 eV on a shifted 3×3×3 mesh. The formula's delta function is broadened to a half-width of 0.1 eV at 1/e of its height. The conductivity is averaged over the axes. The structure is VASP's relaxed one, with no thermal motion, so the temperature enters only by the Fermi function. Spin–orbit coupling, localisation beyond the cell, and a real sample's impurities, voids and surfaces are left out.", "known_error": "It narrowly missed our bar on 93 measured amorphous metals with under 40% of Mn, Fe and Co. It was about 10% low on average, and the root-mean-square error of the logarithm was 26% (32% among films), against 53% for one constant. By a split made afterwards, the 71 that are based on transition metals give 21% against 28%, with 83% of clearly different pairs in the right order, where our bar is 85%. All ten that measure over 300 µΩ cm came out at 0.4 to 0.7 of that. Only one of the 93 held nitrogen, and none was a boride or phosphide of an early transition metal.", "cautions": ["Some of these results are doubtful; see the notes after them."], "at_300_k_microohm_cm": 64.7, "at_other_broadenings_microohm_cm": {"0.05 eV": 63.8, "0.2 eV": 77.1, "0.4 eV": 121.0}, "notes_on_the_results": {"cautions": ["In this cell, the program found no broadening at which the conductivity is level at 300 K.", "Among the 16 checked alloys that were calculated at under 100 µΩ cm, one constant did nearly as well as this method (27% against 24%), and so good a conductor can need a larger cell."]}}, "density_of_states": {"method": "Our sums over the same levels, in r²SCAN without spin, by our plane-wave PAW DFT code, each broadened by exp(−x²/s²) with s = 0.15 eV, and counting both spins.", "known_error": "It wasn't checked against measurements. A measured Sommerfeld coefficient is larger than the bare one, by the electrons' coupling to vibrations and spins.", "at_the_fermi_level_per_ev_and_atom": 0.96}, "run_times": ["r²SCAN ground state and Kubo–Greenwood sums in our DFT code (100 atoms): 530 s on 16 vCPUs (AMD EPYC)."]}